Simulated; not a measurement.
{"formula": "Na2Ge2Se5", "space_group": "Pna2_1", "property": "band gap", "method": {"name": "HSE06, without phonons or spin–orbit coupling, but for the values that name the coupling", "program": "dft", "known_error": "In our tests on 150 semiconductors to which it gave 1 to 4 eV, HSE06 missed the measured gap by 0.3 eV on average, and was up to about 1 eV too narrow in ionic ones."}, "structure": {"cell": {"a": 13.852, "b": 6.146, "c": 11.132}, "sites": [["Na", "4a", 0.0351, -0.0008, 0], ["Na", "4a", 0.0645, 0.4969, 0.2505], ["Ge", "4a", 0.1548, 0.5434, 0.5492], ["Ge", "4a", 0.2075, 0.037, 0.3573], ["Se", "4a", -0.0046, 0.4993, 0.501], ["Se", "4a", 0.0614, 0.9996, 0.2645], ["Se", "4a", 0.1601, 0.3937, 0.7464], ["Se", "4a", 0.2132, 0.9076, 0.5607], ["Se", "4a", 0.2396, 0.9038, 0.8965]], "relaxed_in": "r²SCAN+rVV10", "starting_structure": "a measured one from the Crystallography Open Database"}, "values": {"band_gap_eV": 2.43, "gap_type": "direct", "valence_top_at": "Γ", "conduction_bottom_at": "Γ", "least_direct_gap_eV": 2.43, "band_gap_with_spin_orbit_eV": 2.41}, "ground_state": {"method": "r²SCAN+rVV10", "program": "dft", "energy_above_hull_meV_per_atom": 0, "band_gap_eV": 1.87, "magnetic_order": "none"}, "notes_on_the_results": {"notes": ["The gap with spin–orbit coupling is HSE06's, less the 0.02 eV that the coupling takes from the gap in r²SCAN on this structure.", "In r²SCAN the coupling makes the gap direct."]}, "run_times": {"this_property": ["HSE06 single point with band energies (36 atoms, 8 k-points, bands at 7 k-points): 95 s on 32 vCPUs (Intel Xeon).", "r²SCAN single point (36 atoms, 12 k-points): 76 s on 4 vCPUs (Intel Xeon).", "r²SCAN single point (36 atoms, 54 k-points): 57 s on 16 vCPUs (Intel Xeon).", "r²SCAN single point with band energies, 2 runs (36 atoms, 12 k-points): 46 s (bands at 17 k-points) and 66 s (bands at 40 k-points) on 16 vCPUs (Intel Xeon).", "r²SCAN+SOC single point with band energies (36 atoms, 12 k-points, with a search for the band edges over many further k-points): 13 min on 16 vCPUs (Intel Xeon).", "Together these used 5.2 vCPU-hours.", "Of these, the runs added for a study of the band edges with spin–orbit coupling (methods run: r²SCAN, r²SCAN+SOC) used 4.3 vCPU-hours.", "A calculation may also rest on runs that weren't added for it."]}}